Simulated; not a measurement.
{"formula": "KPSe2S", "space_group": "Immm", "property": "orbital make-up of the electronic states", "method": {"name": "r²SCAN+rVV10, with Löwdin's projections of the states", "program": "our DFT code", "known_error": "In our tests on 61 crystals, our DFT code and VASP agreed within 0.05 eV on a centre and 1 point on a share nine times in ten, but another choice of orbitals often changes a share by 10 to 60% of itself, and typically moves a centre by 0.1 eV, or by 0.3 for an early metal's d and 0.7 for a metal's p."}, "notes": ["Our DFT code projects the states on free atoms' orbitals, made orthogonal by Löwdin's method, and our own script averages over energy, so counts and shares are approximate.", "A shell's centre is the mean energy of the middle 80% of its filled states, over all its element's atoms, and its marks are the means around their 10% and 90% points. Its count includes its share of the bonds, so a formally empty shell has one too.", "Energies are from the valence-band top, and states are counted down to −17 eV. A shell may have gaps between its marks, so its centre is a mean and needn't be a level. Weight in a distant band can pull a mark far out, and the centre too.", "The shares of the highest filled and the lowest empty state are means over any states that are degenerate with them. Those within 0.3 eV can differ, since a flatter band nearby can outweigh that state.", "The rest of the states lies in shells that aren't named, such as most elements' outer s, or in no orbital, as between the atoms. Most metals' empty p shells aren't projected on, so their neighbours' counts and shares take in part of that weight.", "These states are calculated without spin–orbit coupling, which would split Se 4p.", "The remaining notes are on the crystal's structure and ground state.", "The gap in r²SCAN+rVV10 is typically 20 to 30% too narrow, by our tests."], "structure": {"cell": {"a": 7.134, "b": 8.352, "c": 9.282}, "sites": [["K", "4g", 0, 0.2597, 0], ["P", "4i", 0, 0, 0.3413], ["Se", "8m", 0.2557, 0, 0.2232], ["S", "4h", 0, 0.1871, 0.5]], "relaxed_in": "r²SCAN+rVV10", "starting_structure": "a calculated one, made by putting other elements into a structure from the Materials Project or the Crystallography Open Database and relaxing it with the learned potential PET-OMat"}, "values": {"filled_shells": {"K 3p": {"electrons_per_atom": 6.0, "centre_eV": -13.42, "lower_mark_eV": -13.6, "upper_mark_eV": -13.3}, "P 3p": {"electrons_per_atom": 2.9, "centre_eV": null, "lower_mark_eV": null, "upper_mark_eV": -3.5}, "Se 4p": {"electrons_per_atom": 4.6, "centre_eV": -1.87, "lower_mark_eV": -5.5, "upper_mark_eV": -0.5}, "S 3p": {"electrons_per_atom": 4.4, "centre_eV": -3.68, "lower_mark_eV": -7.8, "upper_mark_eV": -1.0}}, "shares_within_0.3_eV_of_the_valence_band_top_percent": {"Se 4p": 90, "S 3p": 7, "the rest": 2}, "shares_within_0.3_eV_of_the_conduction_band_bottom_percent": {"S 3p": 36, "Se 4p": 18, "P 3p": 15, "the rest": 31}, "shares_of_the_highest_filled_state_percent": {"Se 4p": 90, "S 3p": 8, "the rest": 1}, "shares_of_the_lowest_empty_state_percent": {"S 3p": 33, "P 3p": 21, "Se 4p": 15, "the rest": 31}}, "ground_state": {"method": "r²SCAN+rVV10", "program": "our DFT code", "energy_above_hull_meV_per_atom": 22, "magnetic_order": "none"}, "notes_on_the_results": {"notes": ["Part of P 3p lies far down, among the s bands, which pull its lower mark down to −13.6 eV, and can pull its centre too, which comes out at −7.17 eV, so neither is given as a value.", "The highest energy at which K 3p holds most of the states is −13.29 eV, and the next band begins 0.05 eV above that."]}, "run_times": {"this_property": ["Our DFT code, r²SCAN+rVV10 single point with density of states (10 atoms, 5×5×5 k-mesh, 10×10×10 k-mesh for the density of states): 24 s on 16 vCPUs (Intel Xeon)."]}}